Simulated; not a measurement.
{"formula": "LaNi2B", "space_group": "P6_222", "property": "relaxed structure and formation energy", "method": {"name": "r²SCAN", "program": "dft", "known_error": "On alloys and other crystals with few anions or none in our tests, it missed measured formation enthalpies by 0.05 eV per atom and volumes by 1.5% on average. Its competing phases and elements may have used any of our builds. Put on one zero, their energies agreed within 0.13 meV per atom in nine of ten, but about one magnetic run in fifty ended in another state."}, "notes": ["A learned potential took the relaxation's first steps, and DFT finished it. No distortion of lower symmetry was looked for, except any that an order of spins or orbitals brings, so the crystal may be unstable against one.", "The hull is built from a list of measured and predicted phases of these elements, in the same method. Most of those were relaxed by a learned potential and then loosely by DFT, which in a few left the potential's cell as it was.", "In our tests the cohesive energies of 22 transition metals missed by 0.4 eV per atom on average, and a compound carries its elements' errors in proportion.", "The states at the Fermi level are averaged over about 0.1 eV.", "The formation energy is relative to double hcp La, ferromagnetic fcc Ni and α-rhombohedral B.", "Our list of phases has no other structure of this formula, so none was compared."], "values": {"formation_energy_eV_per_atom": -0.36, "energy_above_hull_meV_per_atom": 72, "cohesive_energy_eV_per_atom": 5.22, "band_gap_eV": 0.0, "states_at_fermi_level_per_eV_per_atom": 0.5, "unenhanced_sommerfeld_coefficient_mJ_per_K2_per_mol_of_atoms": 1.19, "density_g_per_cm3": 7.7, "volume_Å3_per_atom": 14.39, "magnetic_order": "none", "dimensions_of_bonding": 3, "is_polar": false, "nearest_neighbours_Å": {"Ni–B": 2.07, "La–Ni": 2.81}, "neighbours": {"La": "8 Ni (4 at 2.81 and 4 at 3.04 Å), 6 B (4 at 2.96 and 2 at 3.29 Å) and 4 La at 3.52 Å [2 more Ni at 3.48 Å]", "Ni": "2 B at 2.07 Å (116° apart), 3 Ni (2 at 2.54 and 1 at 2.57 Å) and 4 La (2 at 2.81 and 2 at 3.04 Å)", "B": "4 Ni at 2.07 Å and 4 La at 2.96 Å"}, "lowest_mixture_of_other_formulas": [{"formula": "LaNi3B", "space_group": "Imma", "share_of_atoms": 0.783, "formation_energy_eV_per_atom": -0.433, "structure_is_from": "the Materials Project"}, {"formula": "LaB4", "space_group": "P4/mbm", "share_of_atoms": 0.117, "formation_energy_eV_per_atom": -0.623, "structure_is_from": "the Materials Project"}, {"formula": "La7Ni3", "space_group": "P6_3mc", "share_of_atoms": 0.1, "formation_energy_eV_per_atom": -0.2, "structure_is_from": "the Materials Project"}], "energy_above_that_mixture_meV_per_atom": 72}, "structure": {"cell": {"a": 5.503, "c": 6.585}, "sites": [["La", "3c", 0.5, 0, 0], ["Ni", "6i", 0.1347, 0.2694, 0], ["B", "3d", 0.5, 0, 0.5]], "relaxed_in": "r²SCAN", "before_relaxation": {"source": "a calculated one from the Alexandria database", "space_group": "P6_222", "cell": {"a": 5.477, "c": 6.779}, "sites": [["La", "3c", 0.5, 0, 0], ["Ni", "6i", 0.1372, 0.2744, 0], ["B", "3d", 0.5, 0, 0.5]]}}, "notes_on_the_results": {"notes": ["The relaxed crystal is itself among the listed phases, one built by analogy with a form of LaPt₂B.", "No lower state came from starting with parallel spins."]}, "run_times": {"relaxation_and_ground_state": ["The learned potential PET-OMat, first guess at the structure, which DFT may not use (12 atoms): 9 s on 4 vCPUs (AMD EPYC).", "r²SCAN single point, 5 runs (12 atoms): from 17 s (294 k-points, light settings) to 37 s (648 k-points) on 4 vCPUs (Intel Xeon), summing to 2.5 min.", "r²SCAN relaxation (12 atoms, 294 k-points, 6 steps): 8 s on 16 vCPUs (AMD EPYC).", "r²SCAN single point with band energies (12 atoms, 294 k-points, bands at 114 k-points): 18 s on 16 vCPUs (Intel Xeon).", "Together these used 18 vCPU-minutes."]}}